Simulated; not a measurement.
{"formula": "CoO", "space_group": "R-3m", "property": "band gap and magnetic moments under pressure", "method": {"name": "r²SCAN+U (U = 2.3 eV on Co), from cells of slightly less and more volume with the shape and atoms relaxed, at 0 K", "program": "dft", "known_error": "In our tests of r²SCAN on nine mostly stiff crystals without moments, the gap's dE/d ln V was on average 1.0 eV from the measured one and its dE/dP 7 meV per GPa, though a soft crystal's error per GPa can be many times that, and those tests say nothing of a magnet's slopes."}, "notes": ["The remaining notes are on the crystal's structure and ground state.", "In our tests on oxides, the gap in r²SCAN with a U missed measured ones by 0.5 eV on average, and was about as often too wide as too narrow.", "r²SCAN+U can choose the wrong magnetic order, or give one to a crystal that really has none.", "With a U, an order of the d orbitals can distort a crystal far more than it really does."], "caution": "Some of these results are doubtful; see the notes after them.", "values": {"gap_slope_with_pressure_meV_per_GPa": null, "gap_slope_with_log_volume_eV": null, "least_direct_gap_slope_with_log_volume_eV": 1.41, "log_moment_slope_with_log_volume": 0.12, "hydrostatic_bulk_modulus_GPa": 194}, "measured": ["The measured bulk modulus is 180 GPa, in the paramagnetic phase (quoted by Wang et al., Physical Review B, 2012).", "Crystals usually soften as they warm, so a modulus that is measured at room temperature tends to lie below the true one at 0 K.", "Measured on CoO (rock salt, Fm-3m): bulk modulus 179.27 GPa (single crystal, 300 K, isothermal, Hill average, resonance).", "Measured on CoO (cubic, Fm-3m): bulk modulus 185 GPa (polycrystal, 293 K)."], "structure": {"cell": {"a": 3.025, "c": 7.321}, "sites": [["Co", "3a", 0, 0, 0], ["O", "3b", 0, 0, 0.5]], "relaxed_in": "r²SCAN+U (U = 2.3 eV on Co)", "starting_structure": "a measured one from the Crystallography Open Database"}, "ground_state": {"method": "r²SCAN+U", "program": "dft", "energy_above_hull_meV_per_atom": 0, "band_gap_eV": 2.67, "magnetic_order": "antiferromagnetic"}, "notes_on_the_results": {"notes": ["With 2% less and more volume (steps of 0.02 in ln V), and the shape and atoms relaxed, in the same magnetic order, the pressure changes by +4.04 and −3.70 GPa, which is a bulk modulus of 194 GPa. Each 1% of volume changes a by 0.34% and c by 0.32%.", "The r²SCAN+U gap changes by −38 meV when squeezed and by −95 meV when stretched. Those make no single slope, as the bottom of the conduction bands moves to another k-point when stretched. The squeezed side alone gives a dE/d ln V of 1.88 eV and the stretched side −4.75, and neither counts as a result.", "The least direct gap changes by −30 meV when squeezed and by +26 meV when stretched, so its dE/d ln V is 1.41 eV and its dE/dP is −7.3 meV per GPa.", "The integral of the spin density's size, which is 1.40 μB per atom, changes by −0.24% when squeezed and by +0.23% when stretched, so d ln m/d ln V is 0.12.", "The remaining notes are on the crystal's structure and ground state.", "The crystal's structure is within 0.1 Å of space group Fm-3m.", "The crystal's relaxation began in space group Fm-3m with 2 atoms in the primitive cell, and didn't keep that symmetry.", "The lowest calculated mixture of competing phases rests on the fitted energy of Co, with which that metal's compounds are usually off by 0.1 eV for each of its atoms, and seldom by over 0.3. Alloys and other metal-rich compounds of Co are left out in r²SCAN+U, and one of them might lower the mixture."]}, "run_times": {"this_property": ["r²SCAN+U relaxation in a fixed cell, 5 runs (4 atoms, 864 k-points, spin-polarised, 1 step): 9 s each on 4 vCPUs (AMD EPYC), summing to 45 s.", "r²SCAN+U single point with band energies, 3 runs (4 atoms, 864 k-points, bands at 68 k-points, spin-polarised): 8 to 11 s each on 4 vCPUs (AMD EPYC), summing to 29 s.", "Together these used 4.9 vCPU-minutes."]}}